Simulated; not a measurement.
{"formula": "CaAgGe2", "space_group": "P2_1/m", "property": "electric field gradients and quadrupole couplings", "method": {"name": "r²SCAN", "program": "dft", "known_error": "In our tests on 74 crystals, 83 quadrupole couplings of various elements lay typically 10% from the measured ones, and within 25% four times in five, though small ones can be far off."}, "notes": ["The gradients are for atoms at rest. Vzz is the tensor's principal value of largest size. A coupling is the size of eQVzz/h, for the isotope's tabulated quadrupole moment Q (Stone, IAEA, INDC(NDS)-0833, 2021). A site's number counts its element's sites in the structure's order."], "caution": "Some of these results are doubtful; see the notes after them.", "structure": {"cell": {"a": 4.407, "b": 4.25, "c": 9.294, "beta": 102.61}, "sites": [["Ca", "2e", 0.1289, 0.25, 0.2137], ["Ag", "2e", 0.7582, 0.25, 0.5012], ["Ge", "2e", 0.3351, 0.25, 0.669], ["Ge", "2e", 0.3666, 0.25, 0.935]], "relaxed_in": "r²SCAN", "starting_structure": "a calculated one from the Alexandria database"}, "values": {"sites": {"Ca": {"Vzz_1e21_V_per_m2": 0.43, "asymmetry": 0.02, "Vzz_axis": "at 87° to its shortest bond (to Ge)", "isotope": "43Ca", "quadrupole_coupling_size_MHz": 0.421, "highest_NQR_line_MHz": 0.09}, "Ag": {"Vzz_1e21_V_per_m2": -1.82, "asymmetry": 0.73}, "Ge1": {"Vzz_1e21_V_per_m2": 4.59, "asymmetry": 0.89, "isotope": "73Ge", "quadrupole_coupling_size_MHz": 21.8, "highest_NQR_line_MHz": 3.38}, "Ge2": {"Vzz_1e21_V_per_m2": -6.33, "asymmetry": 0.61, "isotope": "73Ge", "quadrupole_coupling_size_MHz": 30.0, "highest_NQR_line_MHz": 4.84}}}, "ground_state": {"method": "r²SCAN", "program": "dft", "energy_above_hull_meV_per_atom": 40, "magnetic_order": "none"}, "notes_on_the_results": {"notes": ["At Ag, Ge1 and Ge2, a coarser mesh of k-points may change the gradient by up to a quarter, or by 0.04 × 10²¹ V/m² where it is small.", "Where the asymmetry is near 1, Vzz's sign and axis say little.", "The remaining notes are on the crystal's structure and ground state.", "Another structure of this formula, one from Alexandria in space group Pnma, lies 6 meV per atom below the crystal."]}, "run_times": {"this_property": ["r²SCAN single point with electric field gradients, 2 runs (8 atoms): 24 s (1,152 k-points) and 51 s (2,310 k-points) on 16 vCPUs (Intel Xeon)."]}}